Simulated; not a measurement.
{"molecule": "WCl3(OH)", "what": "How trichloro(hydroxo)tungsten ionises, takes up an electron and breaks into ions, in the gas", "formula": "HCl3OW", "ligands": {"OH": "hydroxo"}, "about": "Each species is calculated as one molecule in vacuum, in its lowest form found. Molecules are chosen to fill series, and some have never been made.", "series": ["The ions of MCl3(OH), in the gas", "The ions of WCl3X, in the gas", "The ions of WClₙ(OH), in the gas", "The ions of WCl₄₋ₙ(OH)ₙ, in the gas", "Ions by the loss of Cl from MCl3(OH), in the gas", "Ions by the loss of Cl from WCl3X, in the gas", "Ions by the loss of Cl from WClₙ(OH), in the gas", "Ions by the loss of OH from MCl3(OH), in the gas", "Ions by the loss of X from WCl3X, in the gas", "Ions by the loss of OH from WClₙ(OH), in the gas"], "method": {"program": "PySCF 2.15.1, with density fitting. Our own code converges most of its orbitals, by direct minimisation, moves the atoms, and does some of its sums in a faster order.", "structures": "Relaxed in ωB97X-D3(BJ) and def2-TZVP (def2-SVP on C and H past 12 atoms), with core potentials beyond Kr, and with diffuse s and p functions for an anion. Differences of its forces gave the harmonic vibrations. Hirshfeld's charges and spins rest on spherical, spin-restricted Hartree–Fock atoms in their ground configurations, with fractional fillings.", "search": "A neutral's shapes, conformers and spins were searched with the learned potential OrbMol-v2, and then with DFT. Each ion was relaxed in its likely spins, first in def2-SVP, from the neutral's structure, from forms that the potential proposed and, with up to 8 atoms, from stretched and bent ones. It's the lowest form that any start reached, even if its bonds changed. Other isomers weren't searched for, and may lie lower.", "energies": "Differences of single points on those structures, with all electrons and scalar relativity (X2C), in x2c-TZVPPall with diffuse s, p and d functions (on H, x2c-TZVPall with a diffuse s). Each electronic state is the lowest found in ωB97X-D3(BJ), and the other methods start from it. Open shells are unrestricted, and so is a singlet where that was found to lower it. The main method is ωB97M-V, whose VV10 term is added after convergence, and B2GP-PLYP is a double hybrid. Each species has the spin that is lowest in ωB97M-V, unless all three other functionals put another lower. PBE0, and r²SCAN more so, tend to spread a hole or an extra electron too widely, which makes such ions too stable. An anion counts only if it holds its electron, in ωB97M-V and at its own structure, since the energy of one that doesn't depends on the basis.", "CCSD(T)": "On BHandHLYP's determinant of the same state, in x2c-QZVPPall with diffuse s to f functions (on H, x2c-TZVPPall with diffuse s and p). The empty orbitals are cut to the natural ones with fillings over about 10⁻⁴, and MP2 adds the rest. The valence is correlated, with the outer core of groups 1 to 12 and the filled d shell of groups 13 and 14. It isn't extrapolated to a complete basis.", "shared_terms": "Every method's value includes the same spin–orbit shift, from two-component X2C with Boettger's screening, in a split-valence basis, with 30% exact and 70% non-collinear Slater exchange, whose spin part is scaled where a transition metal's spin would otherwise change. In tests that scaling itself lowered a state by up to 0.14 eV (2% of an ionisation energy), and which states had it isn't recorded. The shift can also miss much of a degenerate level's lowering, which matters most in small radicals of heavy metals. Adiabatic values and thresholds are for 0 K, with the same unscaled zero-point energies. Vertical ones have none. An affinity is positive where the anion lies below the neutral.", "neutrals_whose_search_was_refined_in_PBE0-D3(BJ)_in_dft": ["WCl3", "OH"]}, "checks_against_measurements": ["On 24 measured vertical ionisation energies of transition metals' compounds (d⁰ and d¹⁰ halides and oxides, metallocenes and two carbonyls), ωB97M-V is off by a mean of 0.22 eV (2.3%), which passes the limit of 5% that was set beforehand, as do its trends. It had no case like this one, so this counts as unchecked.", "On 23 measured adiabatic ionisation energies of transition metals' compounds (small oxides, carbonyls, Cp compounds and three monofluorides), ωB97M-V is off by a mean of 0.22 eV (2.9%), which passes the limit of 5% that was set beforehand, as do its trends. It had no case like this one, so this counts as unchecked.", "On 36 measured adiabatic electron affinities of transition metals' compounds (mostly oxides and carbonyls, with only two halides), ωB97M-V is off by a mean of 0.20 eV (9.8%), which passes the limit of 12% that was set beforehand, as do its trends. It had no case like this one, so this counts as unchecked.", "On 14 measured vertical detachment energies (two thirds of them of metal halides' closed-shell anions), ωB97M-V is off by a mean of 0.13 eV (2.7%), but that is too few to judge. It gave no value for 1 more. Its mean signed error is -2.0%, and its largest is 0.22 eV. Its differences between related molecules are 17% off, and 5 of the 5 that are clearly not zero have the right sign. The other methods' mean errors are PBE0-D3(BJ) 11.1% on 14, r²SCAN-D4 15.0% on 14, B2GP-PLYP-D3(BJ) 5.4% on 14, CCSD(T) 1.2% on 14.", "On 16 measured thresholds of dissociative ionisation (of halomethanes, three hydrides and three carbonyls), ωB97M-V is off by a mean of 0.25 eV (2.1%), which passes the limit of 3% that was set beforehand, as do its trends. It had no case like this one, so this counts as unchecked.", "Vertical affinities and the other thresholds have no check of their own."], "check_of_the_search": "120 of these molecules, of up to 25 atoms, were drawn at random and calculated again from other starts, with twice the search. Of 63 main-group ones, 59 kept their ionisation energies and adiabatic affinity within 0.05 eV (about 0.5% of an ionisation energy), and in 1 a value changed by over 0.2 eV or only one search found the ion. Of 57 with a transition metal, 54 kept their ionisation energies and adiabatic affinity within 0.05 eV (about 0.5% of an ionisation energy), and in none a value changed by over 0.2 eV or only one search found the ion.", "check_in_a_second_code": "Psi4 1.11 repeated ωB97M-V's single points for 56 small molecules drawn at random, from its own first guess and with no search for the electronic state. Of 99 adiabatic ionisation energies and affinities, 88 agree within 0.02 eV (about 0.2% of an ionisation energy, or 1% of an affinity), and 9 differ by over 0.1 eV. In 8 of those Psi4's total energies are the higher, as they would be if it stopped in a higher state. The median difference is 0.3 meV. ", "doubts": ["Some of these results are doubtful; see the notes after them."], "ionisation": {"vertical_ionisation_energy": {"eV": {"ωB97M-V": 8.21, "PBE0-D3(BJ)": 8.05, "r²SCAN-D4": 7.86, "B2GP-PLYP-D3(BJ)": 7.9, "CCSD(T)": 8.02}, "agreement": "They agree on its sign, and span 0.35 eV (4% of ωB97M-V's).", "of_which_eV": {"spin–orbit": -0.03}}, "adiabatic_ionisation_energy": {"eV": {"ωB97M-V": 7.78, "PBE0-D3(BJ)": 7.62, "r²SCAN-D4": 7.46, "B2GP-PLYP-D3(BJ)": 7.53, "CCSD(T)": 7.68}, "agreement": "They agree on its sign, and span 0.32 eV (4% of ωB97M-V's).", "of_which_eV": {"zero-point": 0.02, "spin–orbit": 0.01}}, "the_ion's_relaxation_from_the_neutral's_structure_in_ωB97M-V_eV": -0.48, "the_orbital_that_is_emptied_in_ωB97M-V": {"percent_on": {"W 5d": 63, "Cl 3p": 29, "O 2p": 4}, "rms_radius_Å": 1.7, "without_that_electron_it_is_a": "doublet"}}, "attachment": {"vertical_electron_affinity": {"eV": {"ωB97M-V": 1.17, "PBE0-D3(BJ)": 1.11, "r²SCAN-D4": 0.97, "B2GP-PLYP-D3(BJ)": 1.03, "CCSD(T)": 1.12}, "agreement": "They agree on its sign, and span 0.20 eV (17% of ωB97M-V's).", "of_which_eV": {"spin–orbit": 0.05}}, "adiabatic_electron_affinity": {"eV": {"ωB97M-V": 2.12, "PBE0-D3(BJ)": 2.0, "r²SCAN-D4": 1.91, "B2GP-PLYP-D3(BJ)": 1.98, "CCSD(T)": 2.14}, "agreement": "They agree on its sign, and span 0.23 eV (11% of ωB97M-V's).", "of_which_eV": {"zero-point": -0.01, "spin–orbit": -0.02}}, "anion's_vertical_detachment_energy": {"eV": {"ωB97M-V": 3.05, "PBE0-D3(BJ)": 2.92, "r²SCAN-D4": 2.73, "B2GP-PLYP-D3(BJ)": 2.87, "CCSD(T)": 2.97}, "agreement": "They agree on its sign, and span 0.32 eV (10% of ωB97M-V's).", "of_which_eV": {"spin–orbit": -0.05}}, "the_ion's_relaxation_from_the_neutral's_structure_in_ωB97M-V_eV": -1.03, "the_extra_electron's_orbital_in_the_relaxed_anion_in_ωB97M-V": {"percent_on": {"W 5d": 70, "Cl 3p": 23, "beyond the free atoms' filled and partly filled shells": 4}, "rms_radius_Å": 1.7, "without_that_electron_it_is_a": "triplet"}}, "breaking": {"a_threshold_is": "The least energy that an electron has to bring, for two parts at rest in their lowest forms. An ion can appear later than that, since no barrier or rate of breaking is calculated, and attachment happens only at the molecule's resonances, which aren't calculated either. A negative threshold means that the step gives out energy. To break a bond into neutrals or an ion pair, an electron usually has to excite the molecule first, which can take several eV more than the energy given. Only the breaks that are listed were calculated, and another, such as one within a ligand or the loss of H2 or HX, may need less.", "breaks": [{"parts": [{"species": "WCl2(OH)", "name": "dichloro(hydroxo)tungsten", "spins": {"WCl2(OH)": "quartet", "WCl2(OH)⁺": "triplet", "WCl2(OH)⁻": "triplet"}, "in_ωB97M-V_eV": {"adiabatic ionisation energy": 7.7, "adiabatic electron affinity": 1.26}}, {"species": "Cl", "name": "chlorine atom", "spins": {"Cl": "doublet", "Cl⁺": "triplet", "Cl⁻": "singlet"}, "in_ωB97M-V_eV": {"adiabatic ionisation energy": 12.99, "adiabatic electron affinity": 3.59}}], "thresholds": [{"bond dissociation energy at 0 K": "WCl3(OH) → WCl2(OH) + Cl", "eV": {"ωB97M-V": 3.77, "PBE0-D3(BJ)": 3.77, "r²SCAN-D4": 3.91, "B2GP-PLYP-D3(BJ)": 3.83, "CCSD(T)": 3.68}, "agreement": "They agree on its sign, and span 0.23 eV (6% of ωB97M-V's).", "of_which_eV": {"zero-point": -0.02, "spin–orbit": 0.01}}, {"dissociative ionisation": "e⁻ + WCl3(OH) → WCl2(OH)⁺ + Cl + 2 e⁻", "eV": {"ωB97M-V": 11.47, "PBE0-D3(BJ)": 11.43, "r²SCAN-D4": 11.45, "B2GP-PLYP-D3(BJ)": 11.4, "CCSD(T)": 11.37}, "agreement": "They agree on its sign, and span 0.10 eV (1% of ωB97M-V's).", "of_which_eV": {"zero-point": -0.04, "spin–orbit": -0.07}, "dissociation_energy_of_WCl3(OH)⁺_into_these_in_ωB97M-V_eV": 3.69}, {"dissociative ionisation": "e⁻ + WCl3(OH) → WCl2(OH) + Cl⁺ + 2 e⁻", "eV": {"ωB97M-V": 16.76, "PBE0-D3(BJ)": 16.74, "r²SCAN-D4": 16.93, "B2GP-PLYP-D3(BJ)": 16.71, "CCSD(T)": 16.58}, "agreement": "They agree on its sign, and span 0.35 eV (2% of ωB97M-V's).", "of_which_eV": {"zero-point": -0.02, "spin–orbit": 0.03}, "dissociation_energy_of_WCl3(OH)⁺_into_these_in_ωB97M-V_eV": 8.98}, {"dissociative attachment": "e⁻ + WCl3(OH) → WCl2(OH)⁻ + Cl", "eV": {"ωB97M-V": 2.51, "PBE0-D3(BJ)": 2.66, "r²SCAN-D4": 2.76, "B2GP-PLYP-D3(BJ)": 2.52, "CCSD(T)": 2.32}, "agreement": "They agree on its sign, and span 0.44 eV (18% of ωB97M-V's).", "of_which_eV": {"zero-point": -0.05, "spin–orbit": -0.01}, "dissociation_energy_of_WCl3(OH)⁻_into_these_in_ωB97M-V_eV": 4.63}, {"dissociative attachment": "e⁻ + WCl3(OH) → WCl2(OH) + Cl⁻", "eV": {"ωB97M-V": 0.18, "PBE0-D3(BJ)": 0.25, "r²SCAN-D4": 0.33, "B2GP-PLYP-D3(BJ)": 0.32, "CCSD(T)": 0.15}, "agreement": "They agree on its sign, and span 0.18 eV (100% of ωB97M-V's).", "of_which_eV": {"zero-point": -0.02, "spin–orbit": 0.05}, "dissociation_energy_of_WCl3(OH)⁻_into_these_in_ωB97M-V_eV": 2.31}, {"ion pair": "e⁻ + WCl3(OH) → WCl2(OH)⁺ + Cl⁻ + e⁻", "eV": {"ωB97M-V": 7.88, "PBE0-D3(BJ)": 7.91, "r²SCAN-D4": 7.88, "B2GP-PLYP-D3(BJ)": 7.89, "CCSD(T)": 7.85}, "agreement": "They agree on its sign, and span 0.06 eV (1% of ωB97M-V's).", "of_which_eV": {"zero-point": -0.04, "spin–orbit": -0.03}}]}, {"parts": [{"species": "WCl3", "name": "tungsten trichloride", "spins": {"WCl3": "quartet", "WCl3⁺": "triplet", "WCl3⁻": "quintet"}, "in_ωB97M-V_eV": {"adiabatic ionisation energy": 8.31, "adiabatic electron affinity": 1.84}}, {"species": "OH", "name": "hydroxyl radical", "spins": {"OH": "doublet", "OH⁺": "triplet", "OH⁻": "singlet"}, "in_ωB97M-V_eV": {"adiabatic ionisation energy": 12.98, "adiabatic electron affinity": 1.7}}], "thresholds": [{"bond dissociation energy at 0 K": "WCl3(OH) → WCl3 + OH", "eV": {"ωB97M-V": 4.16, "PBE0-D3(BJ)": 4.09, "r²SCAN-D4": 4.23, "B2GP-PLYP-D3(BJ)": 4.23, "CCSD(T)": 4.12}, "agreement": "They agree on its sign, and span 0.14 eV (3% of ωB97M-V's).", "of_which_eV": {"zero-point": -0.13, "spin–orbit": 0.06}}, {"dissociative ionisation": "e⁻ + WCl3(OH) → WCl3⁺ + OH + 2 e⁻", "eV": {"ωB97M-V": 12.47, "PBE0-D3(BJ)": 12.31, "r²SCAN-D4": 12.3, "B2GP-PLYP-D3(BJ)": 12.36, "CCSD(T)": 12.37}, "agreement": "They agree on its sign, and span 0.17 eV (1% of ωB97M-V's).", "of_which_eV": {"zero-point": -0.12, "spin–orbit": -0.04}, "dissociation_energy_of_WCl3(OH)⁺_into_these_in_ωB97M-V_eV": 4.69}, {"dissociative ionisation": "e⁻ + WCl3(OH) → WCl3 + OH⁺ + 2 e⁻", "eV": {"ωB97M-V": 17.14, "PBE0-D3(BJ)": 17.04, "r²SCAN-D4": 17.22, "B2GP-PLYP-D3(BJ)": 17.16, "CCSD(T)": 17.04}, "agreement": "They agree on its sign, and span 0.18 eV (1% of ωB97M-V's).", "of_which_eV": {"zero-point": -0.17, "spin–orbit": 0.06}, "dissociation_energy_of_WCl3(OH)⁺_into_these_in_ωB97M-V_eV": 9.36}, {"dissociative attachment": "e⁻ + WCl3(OH) → WCl3⁻ + OH", "eV": {"ωB97M-V": 2.32, "PBE0-D3(BJ)": 2.3, "r²SCAN-D4": 2.5, "B2GP-PLYP-D3(BJ)": 2.49, "CCSD(T)": 2.26}, "agreement": "They agree on its sign, and span 0.24 eV (10% of ωB97M-V's).", "of_which_eV": {"zero-point": -0.15, "spin–orbit": 0.06}, "dissociation_energy_of_WCl3(OH)⁻_into_these_in_ωB97M-V_eV": 4.44}, {"dissociative attachment": "e⁻ + WCl3(OH) → WCl3 + OH⁻", "eV": {"ωB97M-V": 2.46, "PBE0-D3(BJ)": 2.51, "r²SCAN-D4": 2.62, "B2GP-PLYP-D3(BJ)": 2.49, "CCSD(T)": 2.34}, "agreement": "They agree on its sign, and span 0.28 eV (11% of ωB97M-V's).", "of_which_eV": {"zero-point": -0.12, "spin–orbit": 0.06}, "dissociation_energy_of_WCl3(OH)⁻_into_these_in_ωB97M-V_eV": 4.58}, {"ion pair": "e⁻ + WCl3(OH) → WCl3⁺ + OH⁻ + e⁻", "eV": {"ωB97M-V": 10.77, "PBE0-D3(BJ)": 10.73, "r²SCAN-D4": 10.68, "B2GP-PLYP-D3(BJ)": 10.63, "CCSD(T)": 10.59}, "agreement": "They agree on its sign, and span 0.18 eV (2% of ωB97M-V's).", "of_which_eV": {"zero-point": -0.12, "spin–orbit": -0.04}}]}], "notes": ["In ωB97M-V the lowest dissociative ionisation here is e⁻ + WCl3(OH) → WCl2(OH)⁺ + Cl + 2 e⁻, at 11.47 eV. It's the lowest in the other methods too.", "In ωB97M-V the lowest dissociative attachment here is e⁻ + WCl3(OH) → WCl2(OH) + Cl⁻, at 0.18 eV. It's the lowest in the other methods too."]}, "structures": [{"species": "WCl3(OH)", "spin": "triplet", "⟨S²⟩_in_ωB97M-V": 2.01, "spins_relaxed": ["singlet", "triplet"], "electronic_energies_of_other_low_spins_over_this_one_eV": {"singlet": {"ωB97M-V": 0.31, "PBE0-D3(BJ)": 0.32, "r²SCAN-D4": 0.33, "B2GP-PLYP-D3(BJ)": 0.32, "note": "This is a mixture of spins (⟨S²⟩ is 1.00 in ωB97M-V), so the pure singlet's gap may differ much. It's probably about twice as large."}}, "starts_relaxed": {"by the learned potential": 50, "by DFT": 11}, "in_ωB97X-D3(BJ)": {"parts": [{"part": "W", "count": 1, "Hirshfeld_charge_e": 0.55, "Hirshfeld_spin": 1.52}, {"part": "Cl", "count": 1, "distances_Å": {"W–Cl": 2.266}, "Hirshfeld_charge_e": -0.17, "Hirshfeld_spin": 0.17}, {"part": "Cl", "count": 2, "distances_Å": {"W–Cl": 2.259}, "Hirshfeld_charge_e": -0.14, "Hirshfeld_spin": 0.11}, {"part": "OH", "count": 1, "distances_Å": {"W–O": 1.872}, "Hirshfeld_charge_e": -0.1, "Hirshfeld_spin": 0.09}], "angles_degrees": {"Cl–W–Cl": [104, 115], "Cl–W–O": [104, 114]}, "zero_point_energy_eV": 0.452, "harmonic_wavenumbers_cm⁻¹": "60 66 86 113 143 306 407 410 423 706 738 3840", "atoms_Å": "W 0.000 0.000 0.000; Cl -1.169 -1.695 0.947; Cl -1.192 0.534 -1.843; Cl 0.052 1.584 1.609; O 1.672 -0.754 -0.373; H 1.874 -1.675 -0.172"}}, {"species": "WCl3(OH)⁺", "spin": "doublet", "⟨S²⟩_in_ωB97M-V": 0.75, "spins_relaxed": ["doublet", "quartet"], "starts_relaxed": {"by the learned potential": 28, "by DFT": 9}, "in_ωB97X-D3(BJ)": {"parts": [{"part": "W", "count": 1, "Hirshfeld_charge_e": 0.76, "Hirshfeld_spin": 0.72}, {"part": "Cl", "count": 3, "distances_Å": {"W–Cl": 2.187}, "Hirshfeld_charge_e": 0.06, "Hirshfeld_spin": 0.08}, {"part": "OH", "count": 1, "distances_Å": {"W–O": 1.804}, "Hirshfeld_charge_e": 0.06, "Hirshfeld_spin": 0.04}], "angles_degrees": {"Cl–W–Cl": [105, 114], "Cl–W–O": [105, 124]}, "zero_point_energy_eV": 0.47, "harmonic_wavenumbers_cm⁻¹": "88 118 126 163 167 342 462 478 483 520 846 3792", "atoms_Å": "W 0.000 0.000 0.000; Cl -1.600 -0.686 1.323; Cl -0.718 0.952 -1.833; Cl 0.981 1.607 1.107; O 0.842 -1.500 -0.544; H 1.710 -1.930 -0.528"}}, {"species": "WCl3(OH)⁻", "spin": "quartet", "⟨S²⟩_in_ωB97M-V": 3.76, "spins_relaxed": ["doublet", "quartet"], "electronic_energies_of_other_low_spins_over_this_one_eV": {"doublet": {"ωB97M-V": 0.28, "PBE0-D3(BJ)": 0.37, "r²SCAN-D4": 0.28, "B2GP-PLYP-D3(BJ)": 0.3, "note": "This is a mixture of spins (⟨S²⟩ is 1.25 in ωB97M-V), so the pure doublet's gap may differ much."}}, "starts_relaxed": {"by the learned potential": 48, "by DFT": 16}, "in_ωB97X-D3(BJ)": {"parts": [{"part": "W", "count": 1, "Hirshfeld_charge_e": 0.29, "Hirshfeld_spin": 2.54}, {"part": "Cl", "count": 1, "distances_Å": {"W–Cl": 2.425}, "Hirshfeld_charge_e": -0.39, "Hirshfeld_spin": 0.13}, {"part": "Cl", "count": 1, "distances_Å": {"W–Cl": 2.349}, "Hirshfeld_charge_e": -0.33, "Hirshfeld_spin": 0.12}, {"part": "Cl", "count": 1, "distances_Å": {"W–Cl": 2.37}, "Hirshfeld_charge_e": -0.35, "Hirshfeld_spin": 0.14}, {"part": "OH", "count": 1, "distances_Å": {"W–O": 1.918}, "Hirshfeld_charge_e": -0.23, "Hirshfeld_spin": 0.08}], "angles_degrees": {"Cl–W–Cl": [94, 95, 157], "Cl–W–O": [85, 102, 137]}, "zero_point_energy_eV": 0.458, "harmonic_wavenumbers_cm⁻¹": "60 96 106 120 199 298 320 344 550 656 844 3798", "atoms_Å": "W 0.000 0.000 0.000; Cl -0.845 -2.273 -0.051; Cl -1.581 0.782 -1.552; Cl 0.492 2.130 0.916; O 1.735 -0.816 -0.049; H 1.678 -1.780 -0.050"}}], "notes_on_the_results": {"doubts": ["The singlet of WCl2(OH)⁺ lies too close to its triplet to be sure of its spin.", "The methods disagree on the spin of WCl2(OH)⁻: the quintet is lower in PBE0-D3(BJ) and r²SCAN-D4, by up to 0.08 eV. The relaxed WCl2(OH)⁻ is taken as the triplet in every method.", "The singlet of WCl3⁺ lies too close to its triplet to be sure of its spin."]}, "run_times": ["search over shapes, conformers and spins, with the learned potential OrbMol-v2, 2 runs (5 to 6 atoms): 24 to 33 s each on 4 vCPUs (AMD EPYC, Intel Xeon).", "ωB97X-D3(BJ) relaxations of a neutral species, with its vibrations, and its single points in four functionals and with spin–orbit coupling, and its ions at that structure, its Hartree–Fock orbitals and its dipole in small fields, in PySCF (6 atoms): 1,498 s on 8 vCPUs (AMD EPYC).", "CCSD(T) in a quadruple-zeta basis, in PySCF, 18 runs (4 to 6 atoms): 343 to 3,299 s each on 16 vCPUs (AMD EPYC, Intel Xeon).", "search over the ions' shapes, conformers and spins, with the learned potential OrbMol-v2, 3 runs (4 to 6 atoms): 28 to 43 s each on 4 vCPUs (AMD EPYC).", "ωB97X-D3(BJ) relaxations of a cation, with its vibrations, and its single points in four functionals and with spin–orbit coupling, in PySCF (6 atoms): 799 s on 8 vCPUs (AMD EPYC).", "ωB97X-D3(BJ) relaxations of an anion, with its vibrations, and its single points in four functionals and with spin–orbit coupling, in PySCF (6 atoms): 1,301 s on 8 vCPUs (AMD EPYC).", "ωB97X-D3(BJ) relaxations of a neutral species, with its vibrations, and its single points in four functionals and with spin–orbit coupling, and its ions at that structure, its Hartree–Fock orbitals and its dipole in small fields, in PySCF, 4 runs (1 to 5 atoms): 20 to 1,441 s each on 4 vCPUs (AMD EPYC).", "ωB97X-D3(BJ) relaxations of a cation, with its vibrations, and its single points in four functionals and with spin–orbit coupling, in PySCF, 4 runs (1 to 5 atoms): 14 to 1,649 s each on 4 vCPUs (AMD EPYC, Intel Xeon).", "ωB97X-D3(BJ) relaxations of an anion, with its vibrations, and its single points in four functionals and with spin–orbit coupling, in PySCF, 4 runs (1 to 5 atoms): 13 to 2,448 s each on 4 vCPUs (AMD EPYC, Intel Xeon).", "CCSD(T) in a quadruple-zeta basis, in PySCF, 6 runs (1 to 2 atoms): 6 to 10 s each on 4 vCPUs (AMD EPYC)."]}